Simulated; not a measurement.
{"formula": "Cs2Ni3S4", "space_group": "P6_3/mmc", "property": "point defect", "of": {"defect": "N on S's site", "site": ["S", "4e", 0, 0, 0.1548]}, "method": {"name": "HSE06 supercell at one k-point, with the atoms held where r²SCAN+rVV10 left them after a search in PBEsol, and corrected for its size, with a higher spin's energy counted from its closed shell's by a second code", "program": "VASP 6.6.1, with our DFT code for the band gap and the permittivities, our DFT code for the step to the valence-band top, our DFT code for the energy of a higher spin against its closed shell, and pydefect 0.10.1 for the correction", "known_error": "Only two deep acceptors' levels were checked, which were 0.06 and 0.13 eV deeper than measured. Any check of this hybrid's levels against measurement, here or in the notes, used r²SCAN's step from the supercell's highest filled level to the valence-band top. None was repeated with the hybrid's own step, which is used here. That step is calculated in our DFT code, and is taken to be the same in VASP. None of those checks against measurement had a state whose energy was counted from its closed shell's by a second code, as one is here."}, "notes": ["Only the nearest neighbours are listed, so longer bonds may be left out.", "The remaining notes are on the crystal's structure and ground state.", "The gap in r²SCAN+rVV10 is typically 20 to 30% too narrow, by our tests."], "caution": "Some of these results are doubtful; see the notes after them.", "structure": {"cell": {"a": 5.81, "c": 14.951}, "sites": [["Cs", "4f", "1/3", "2/3", 0.0877], ["Ni", "6h", 0.8337, 0.6674, 0.25], ["S", "4e", 0, 0, 0.1548], ["S", "4f", "1/3", "2/3", 0.6548]], "relaxed_in": "r²SCAN+rVV10", "starting_structure": "a calculated one from the Materials Project"}, "values": {"host_band_gap_eV": 2.38, "stable_charges": null, "transition_levels": [{"charges": "0/-1", "above_valence_band_eV": 1.48, "below_conduction_band_eV": 0.9}]}, "ground_state": {"method": "r²SCAN+rVV10", "program": "our DFT code", "energy_above_hull_meV_per_atom": 0, "magnetic_order": "none"}, "notes_on_the_results": {"notes": ["Charges from +1 to −1 were calculated, in a supercell of 54 atoms whose images lie 10.1 Å apart. There, at one mean-value k-point, away from Γ, VASP relaxed nine defect structures with PBEsol, and then, with r²SCAN+rVV10, the best at each charge that the defect held. A relaxation stops, often at its first step in the second functional, once it is predicted to gain under 4 meV more in the first or 8 meV in the second, and that gain is counted. One that runs out of steps may have up to 50 meV left. The size correction (after Kumagai and Oba) uses a static permittivity of 6.4 to 8.9 by axis. Of two sites it is on the one that is lowest at a charge of −1, by 0.06 eV in PBEsol. Its other charges were started only there, and on another site its levels may differ.", "VASP then ran HSE06 on four of the defect's structures and on the perfect cell, with the atoms held. Those are the states that were stable in r²SCAN or might become so, and the hybrid hasn't tested any other charge. The valence-band top is the perfect cell's highest level, moved by HSE06's own step from its k-point to the true top, and the gap of 2.4 eV is HSE06's by our DFT code. The step from the perfect cell's highest filled level to the valence-band top is 0.19 eV, by two HSE06 runs in our DFT code on r²SCAN+rVV10's structures: the perfect supercell at its one k-point, and the crystal's own cell on a k-mesh. Having only one k-point shifts that level, usually downwards through the exact exchange, and counting the step from it cancels that error.", "The level (0/−1) lies 1.48 eV above the valence-band top and 0.90 eV below the conduction-band bottom. It isn't known whether the defect can turn positive.", "At a charge of −1, it has 3 Ni at 1.87 Å, where S had 3 Ni at 2.20 Å, and lies 0.4 Å off the site. At a charge of 0, with one unpaired electron and 56% of the atoms' spin on one N, it has 3 Ni at 1.82 Å, where S had 3 Ni at 2.20 Å, and lies 0.6 Å off the site.", "Where a closed shell's last filled and first empty orbitals lay close in energy and were at least partly localised, our DFT code relaxed it in r²SCAN+rVV10 both without spin and as a triplet. For the charge of +1, where they lay 0.04 eV apart, the triplet was then relaxed in VASP too, and there it lies 0.21 eV lower than the closed shell, and so takes its place. Our DFT code then ran HSE06 on both spins, each held at its own structure in r²SCAN+rVV10. The higher spin's energy is VASP's for the closed shell plus our DFT code's difference, and its atoms' spins are our DFT code's, by Hirshfeld's partition. In HSE06 the triplet at +1 is 0.03 eV lower than the closed shell, and takes its place. That is too near for HSE06 to settle the spin. No state with opposed spins and no net moment was sought.", "At a charge of +1, HSE06 leaves a force of 0.7 eV/Å, net of any in the perfect cell, on an atom of a localised state that misses being stable by 0.20 eV, so that state might gain up to some tenths of an eV by relaxing.", "Another form of this crystal is 3 meV per atom lower, so this one may be unstable to a distortion that this supercell can't hold.", "With two or more holes, this defect may have a lower structure than the search found, since the atoms around it can then bond or move in more ways than were tried. So the values that this is likeliest to change aren't given, and the others are for the structures that were found."]}, "run_times": {"this_property": ["Our DFT code, r²SCAN single point, 2 runs (18 atoms): 14 s (32 k-points) and 19 s (147 k-points) on 4 vCPUs (AMD EPYC).", "Our DFT code, r²SCAN single point with band energies, 3 runs (18 atoms, 32 k-points): from 10 s (bands at 33 k-points) to 11 s (bands at 42 k-points) on 16 vCPUs (AMD EPYC), summing to 31 s.", "Our DFT code, HSE06 single point with band energies (18 atoms, 50 k-points, bands at 3 k-points): 3.4 min on 16 vCPUs (AMD EPYC).", "Our DFT code, r²SCAN single point with band energies (18 atoms, 50 k-points, bands at 4 k-points): 12 s on 4 vCPUs (AMD EPYC).", "Our DFT code, r²SCAN DFPT Γ-point phonons, permittivity and Born charges with their ground state (18 atoms, 81 k-points, further k-points of its own for the field's response): 85 s on 16 vCPUs (AMD EPYC).", "pydefect, finite-size charge corrections, 20 runs: 2 to 4 s each on 4 vCPUs, summing to 56 s.", "Our DFT code, r²SCAN+rVV10 relaxation of a supercell's atoms, to compare its spins, 2 runs (54 atoms, 1 k-point): 1.8 min (2 steps) and 6.1 min (spin-polarised, 3 steps) on 4 vCPUs (Intel Xeon).", "Our DFT code, HSE06 single point of a supercell, to compare its spins, 2 runs (54 atoms, 1 k-point): 4.0 min and 15 min (spin-polarised) on 4 vCPUs (Intel Xeon).", "Our DFT code, HSE06 single point of the perfect supercell for the step to the valence-band top (54 atoms, 1 k-point): 33 s on 16 vCPUs (Intel Xeon).", "Our DFT code, HSE06 single point with band edges for the step to the valence-band top (18 atoms, 50 k-points): 20 s on 16 vCPUs (Intel Xeon).", "Its runs, timed or not, include those on the perfect crystal, and the semilocal search for the defect's structures."]}}